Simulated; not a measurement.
{"formula": "RbNaF2", "space_group": "P4/nmm", "property": "effective masses", "method": {"name": "r²SCAN without spin–orbit coupling or phonons, as the bare bands' conductivity masses, averaged over each edge's carriers at 300 K", "program": "The DFT code and BoltzTraP2 26.3.1", "known_error": "We have no test on bands as narrow as its holes', whose masses depend strongly on the functional, and whose real carriers often hop as small polarons, while in our tests the electrons' masses of 12 semiconductors were 8% off HSE06's."}, "notes": ["A carrier's mass is the harmonic mean over directions.", "The distance to the next band is the least at one k-point, among the states within 0.1 eV of the edge.", "Values are capped at 50 mₑ. A heavier mass is only rough, and the interpolation's noise can make it far too light.", "Coordinates of k are in the reciprocal axes of the conventional cell.", "The remaining notes are on the crystal's structure and ground state.", "The gap of a halide in r²SCAN is typically 25 to 35% too narrow, by our tests."], "values": {"electron_mass_mₑ": 0.52, "electron_masses_by_direction_mₑ": {"in the ab plane": 0.51, "along c": 0.54}, "electron_density_of_states_mass_mₑ": 0.52, "effective_density_of_conduction_states_at_300_K_per_cm3": 9.3e+18, "conduction_bottom_at": "Γ", "distance_to_the_next_conduction_band_eV": 1.78, "hole_mass_mₑ": 4.3, "hole_masses_by_direction_mₑ": {"in the ab plane": 2.9, "along c": "over 50"}, "hole_density_of_states_mass_mₑ": 27, "effective_density_of_valence_states_at_300_K_per_cm3": 3.5e+21, "valence_top_at": "near k = (0.29, 0.29, 0)", "distance_to_the_next_valence_band_eV": 0.0}, "structure": {"origin_choice": 2, "cell": {"a": 4.169, "c": 8.23}, "sites": [["Rb", "2c", 0.25, 0.25, 0.3216], ["Na", "2c", 0.25, 0.25, 0.9151], ["F", "2a", 0.75, 0.25, 0], ["F", "2c", 0.25, 0.25, 0.6505]], "relaxed_in": "r²SCAN", "starting_structure": "a calculated one from the Alexandria database"}, "ground_state": {"method": "r²SCAN", "program": "dft", "energy_above_hull_meV_per_atom": 46, "magnetic_order": "none"}, "notes_on_the_results": {"notes": ["Holes, whose edge lies at a point near k = (0.29, 0.29, 0): 2.90 mₑ in the ab plane and 310 along c, with a harmonic mean of 4.33. Their density-of-states mass, with all bands and valleys, is 26.6 mₑ. At the edge's own wavevector, the next band lies 0.11 eV lower. Among the states within 0.1 eV of the edge, that vertical distance falls to zero."]}, "run_times": {"this_property": ["r²SCAN single point with band energies, 3 runs (8 atoms, 64 k-points): from 5 s (bands at 1 k-point) to 11 s (bands at 50 k-points) on 4 vCPUs (Intel Xeon), summing to 26 s.", "r²SCAN single point with band energies, 4 runs (8 atoms, 64 k-points): from 4 s (bands at 320 k-points) to 10 s (bands at 257 k-points) on 16 vCPUs (Intel Xeon), summing to 26 s.", "BoltzTraP2, band interpolation and Boltzmann transport (8 atoms, 10 bands, 589 irreducible k-points): 34 s on 4 vCPUs (AMD EPYC).", "Together these used 11 vCPU-minutes."]}}